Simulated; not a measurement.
{"material": "amorphous Al₄₉B₃₉Si₁₂ oxynitride with 35% N", "family": "silicate glasses and oxynitrides", "design": {"base": "Al", "second": "B", "second_percent": 39, "third": "Si", "third_percent": 12, "fourth": null, "fourth_percent": 0, "nitrogen": 35}, "nominal_atomic_percent": {"Al": 21.05, "B": 16.76, "N": 19.96, "O": 37.07, "Si": 5.16}, "method": "One cell of this glass, which learned potentials quenched from the melt and DFT then relaxed. One cell's values scatter about the glass's. Springs kept the hot anions from pairing. So fast a quench leaves more disorder than a real glass has, and the composition may really crystallise or unmix. VASP then calculated the cells in r²SCAN+rVV10 at one k-point, without spin. A cell counts as relaxed if no force is over 0.15 eV/Å. A learned potential proposes how the ions follow a strain or a field, and directions in which it slides are pinned. That can leave one cell's modulus a fifth too high. The moduli are Voigt's averages, an upper bound. Neighbours are counted within 1.32 times the cation's usual distance to its three nearest anions, and their means are over the cations. The mean bond length averages each kind of bond's median. The formation energy is from the elements' crystals and molecules, whose runs had their own cutoff and k-meshes, with no correction. The electrons' responses are plain r²SCAN's. The spectrum is of independent electrons on a finer mesh, with the empty bands raised by HSE06's shift. Tauc's line is fitted where α is 30,000 to 200,000 per cm, and no gap is given where it ends well below the cells' lowest transitions. The index is at 633 nm, from ε∞ in a finite field, with that spectrum's dispersion.", "check_against_measurements": {"summary": "Against measurements on dense films and bulk glasses of oxides and oxynitrides, this method's mean error, and its root-mean-square error in a change, were: density 1% low and 5% (45 cases); Young's modulus 18% low and 21% (29 cases); index 1% high and 3% (34 cases); dielectric constant κ 3% low and 37% (76 cases); Tauc gap 13% low and 23% (31 cases, and 1 with no value). Over amorphous materials of all sorts, they were 1% high and 2% for 50 bond lengths, and 1% high and 13% for 53 coordination numbers. No formation energy or thermal conductivity was compared.", "properties": {"density": {"bar": "met", "least_change_taken_as_resolved": "12%"}, "Young's modulus": {"bar": "missed, with an error in a change of 21% (23% among films), against a bar of 11% and 64% for predicting no change", "least_change_taken_as_resolved": "26%"}, "refractive index": {"bar": "missed, with an error in a change of 4.1% among films, against a bar of 3.5% and 19% for predicting no change", "least_change_taken_as_resolved": "7%"}, "dielectric constant κ": {"bar": "missed, with an error in a change of 37% (45% among films), against a bar of 15% and 90% for predicting no change", "least_change_taken_as_resolved": "57%"}, "Tauc gap": {"bar": "missed, with an error in a change of 23%, against a bar of 9% and 39% for predicting no change", "least_change_taken_as_resolved": "26%"}, "mean bond length": {"bar": "missed, with an error in a change of 2.7% among films, against a bar of 2% and 22% for predicting no change", "least_change_taken_as_resolved": "4%"}, "mean coordination number": {"bar": "missed, with an error in a change of 13% (15% among films), against a bar of 10% and 69% for predicting no change", "least_change_taken_as_resolved": "17%"}}}, "atoms_in_the_cell": {"Al": 21, "B": 17, "N": 20, "O": 37, "Si": 5}, "density_g_per_cm3": 2.817, "youngs_modulus_gpa": 162.295, "mean_coordination": 3.953, "mean_bond_length_angstrom": 1.699, "formation_energy_ev_per_atom": -2.251, "bulk_modulus_gpa": 128.167, "shear_modulus_gpa": 62.956, "failures": [], "structure_from_the_learned_potential": {"cubic_cell_side_angstrom": 10.148, "positions_angstrom": {"Al": [[8.584, 6.803, 3.193], [5.791, 6.176, 3.251], [9.719, 3.661, 5.959], [6.365, 4.629, 9.147], [9.813, 9.844, 3.688], [2.023, 3.582, 7.269], [1.691, 9.033, 0.134], [2.882, 4.216, 2.268], [4.629, 7.189, 8.9], [4.166, 7.276, 5.581], [4.033, 4.301, 4.982], [1.104, 7.719, 5.427], [5.237, 1.377, 5.778], [5.407, 9.033, 3.447], [2.722, 9.916, 5.043], [5.515, 1.783, 3.226], [9.18, 1.549, 1.325], [8.188, 3.631, 3.298], [7.005, 9.153, 9.82], [1.299, 2.853, 3.982], [0.118, 5.289, 8.302]], "B": [[4.729, 2.787, 0.661], [0.881, 6.366, 1.38], [8.428, 6.503, 0.6], [9.25, 6.528, 5.894], [6.951, 7.516, 5.2], [9.884, 0.587, 8.844], [9.045, 4.568, 0.858], [7.682, 1.234, 4.777], [4.819, 7.662, 0.977], [6.106, 1.74, 9.016], [2.763, 5.859, 6.92], [3.173, 1.42, 7.456], [2.772, 8.244, 7.622], [7.238, 2.701, 7.02], [10.046, 3.003, 9.224], [8.475, 8.832, 1.483], [4.67, 5.239, 0.935]], "N": [[7.816, 6.7, 5.991], [6.192, 6.302, 8.404], [6.56, 2.95, 8.271], [9.887, 1.73, 9.749], [0.183, 9.419, 9.177], [6.871, 7.747, 3.835], [5.141, 8.773, 0.014], [5.059, 1.633, 10.022], [3.629, 7.064, 7.371], [4.114, 2.541, 1.996], [7.052, 1.35, 6.26], [2.81, 0.178, 1.033], [5.045, 4.099, 0.186], [3.691, 0.747, 6.466], [9.503, 5.953, 1.517], [6.755, 0.514, 8.788], [7.326, 2.08, 3.642], [4.388, 6.483, 0.359], [7.872, 7.805, 0.684], [7.869, 8.632, 7.971]], "O": [[1.223, 2.886, 5.816], [10.142, 1.013, 2.652], [5.363, 0.178, 2.101], [3.862, 8.617, 4.47], [1.187, 7.647, 1.057], [9.749, 3.605, 4.155], [2.305, 6.411, 5.611], [1.115, 9.185, 4.43], [7.817, 5.245, 0.198], [8.579, 0.214, 4.822], [5.021, 7.674, 2.314], [4.964, 2.833, 4.812], [2.612, 4.109, 3.991], [9.586, 6.743, 8.977], [9.931, 4.249, 9.877], [4.884, 5.854, 4.764], [1.839, 5.333, 7.934], [2.152, 8.846, 6.565], [10.008, 7.752, 6.712], [8.043, 3.539, 6.378], [5.477, 0.368, 4.412], [4.575, 5.123, 2.337], [8.725, 3.359, 1.579], [2.654, 2.243, 8.273], [9.791, 6.792, 4.575], [5.925, 7.975, 6.14], [0.238, 3.396, 7.921], [7.424, 5.278, 3.226], [9.16, 8.535, 2.634], [8.161, 10.115, 1.047], [9.277, 0.748, 7.585], [2.755, 8.596, 8.918], [3.454, 4.528, 6.634], [1.64, 2.782, 2.102], [1.792, 5.407, 1.599], [2.517, 1.182, 3.81], [9.804, 5.369, 6.539]], "Si": [[4.53, 0.147, 0.654], [7.728, 0.232, 7.47], [9.562, 8.195, 8.253], [2.68, 1.485, 2.155], [6.962, 7.251, 7.338]]}}, "structure_relaxed_by_dft": {"cubic_cell_side_angstrom": 10.129, "positions_angstrom": {"Al": [[8.574, 6.801, 3.062], [5.781, 6.176, 3.254], [9.708, 3.56, 6.0], [6.422, 4.597, 9.143], [9.818, 9.811, 3.635], [2.021, 3.594, 7.296], [1.654, 9.057, 0.17], [2.915, 4.203, 2.308], [4.685, 7.13, 8.887], [4.115, 7.288, 5.587], [4.061, 4.312, 5.029], [1.057, 7.713, 5.495], [5.231, 1.379, 5.769], [5.375, 9.026, 3.428], [2.7, 9.902, 5.046], [5.506, 1.781, 3.202], [9.104, 1.552, 1.341], [8.191, 3.634, 3.294], [6.964, 9.15, 9.801], [1.334, 2.88, 4.018], [0.069, 5.31, 8.278]], "B": [[4.736, 2.765, 0.663], [0.923, 6.34, 1.38], [8.573, 6.557, 0.346], [9.127, 6.288, 5.704], [6.932, 7.513, 5.147], [9.826, 0.604, 8.876], [9.041, 4.591, 0.85], [7.675, 1.221, 4.72], [4.778, 7.622, 0.981], [6.079, 1.72, 8.982], [2.749, 5.883, 6.95], [3.163, 1.419, 7.491], [2.765, 8.292, 7.635], [7.212, 2.68, 6.99], [10.004, 3.014, 9.21], [8.435, 8.833, 1.445], [4.705, 5.206, 0.941]], "N": [[7.793, 6.671, 5.932], [6.21, 6.247, 8.347], [6.547, 2.928, 8.242], [9.811, 1.758, 9.75], [0.092, 9.427, 9.286], [6.858, 7.757, 3.792], [5.101, 8.733, 10.129], [5.032, 1.61, 9.987], [3.613, 7.085, 7.414], [4.104, 2.537, 2.003], [7.054, 1.331, 6.219], [2.785, 0.191, 1.045], [5.091, 4.069, 0.193], [3.69, 0.784, 6.477], [9.525, 5.968, 1.457], [6.727, 0.496, 8.736], [7.333, 2.065, 3.579], [4.381, 6.433, 0.353], [7.88, 7.812, 0.618], [7.855, 8.61, 7.908]], "O": [[1.257, 2.866, 5.839], [0.045, 0.946, 2.548], [5.325, 0.169, 2.086], [3.864, 8.626, 4.465], [1.243, 7.61, 1.028], [9.742, 3.56, 4.186], [2.292, 6.421, 5.633], [1.088, 9.136, 4.436], [7.842, 5.212, 0.134], [8.589, 0.216, 4.765], [4.963, 7.654, 2.32], [4.989, 2.851, 4.819], [2.65, 4.114, 4.033], [9.41, 6.717, 9.079], [9.968, 4.26, 9.86], [4.873, 5.875, 4.78], [1.788, 5.349, 7.939], [2.209, 8.87, 6.523], [0.038, 7.734, 6.924], [8.008, 3.527, 6.341], [5.477, 0.384, 4.391], [4.614, 5.091, 2.346], [8.723, 3.38, 1.584], [2.616, 2.246, 8.299], [9.753, 6.733, 4.533], [5.918, 7.969, 6.128], [0.183, 3.393, 7.887], [7.433, 5.287, 3.211], [9.148, 8.518, 2.588], [8.057, 10.129, 1.068], [9.272, 0.745, 7.578], [2.668, 8.714, 8.894], [3.455, 4.544, 6.677], [1.643, 2.805, 2.154], [1.838, 5.391, 1.639], [2.497, 1.182, 3.833], [9.751, 5.321, 6.495]], "Si": [[4.493, 0.133, 0.64], [7.722, 0.223, 7.429], [9.525, 8.221, 8.306], [2.647, 1.48, 2.17], [6.961, 7.227, 7.292]]}}, "run_times": ["melt and quench on the learned potential PET-MAD-S 1.6 (with VASP's single points, to correct its pressure), 6 runs (98 to 100 atoms): 5,649 to 6,033 s each on 4 vCPUs (AMD EPYC).", "r²SCAN+rVV10 relaxation in VASP, 6 runs (98 to 100 atoms): 237 to 486 s each on 16 vCPUs (AMD EPYC, Intel Xeon).", "r²SCAN response to a field in VASP, 4 runs (98 to 100 atoms): 485 to 1,083 s each on 16 vCPUs (AMD EPYC, Intel Xeon).", "r²SCAN+rVV10 force constants in VASP, 4 runs (98 to 100 atoms): 467 to 598 s each on 16 vCPUs (AMD EPYC).", "r²SCAN+rVV10 elastic constants in VASP, 6 runs (98 to 100 atoms): 539 to 1,055 s each on 16 vCPUs (AMD EPYC, Intel Xeon).", "HSE06 levels in VASP, 4 runs (98 to 100 atoms): 101 to 133 s each on 16 vCPUs (AMD EPYC, Intel Xeon).", "r²SCAN optical spectrum in VASP, 4 runs (98 to 100 atoms): 388 to 506 s each on 16 vCPUs (AMD EPYC, Intel Xeon)."]}